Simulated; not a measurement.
{"fragment": "CHCHCHC", "formula": "C4H3", "covered_by": "N*, 4 in the cell, or 3.9 a nm²", "face": "Ru(0001)", "about": "Part of a network of reactions for the thermal atomic layer deposition of Ru on itself. The slab was cut from the crystal at rev-vdW-DF2's lattice (a = 2.711, c = 4.276 Å), and is 6.4 Å thick, with its lowest 50% of atoms held. In rev-vdW-DF2's tests of this slab with Cl, CO and an adatom, a finer k-mesh than the energies' moved an energy of adsorption by up to 0.01 eV (0.5%), a wider cell (where the site was the same) by 0.01 eV (0.6%), and more held layers by 0.07 eV (3.3%), where the percentages are of those energies' mean size.", "method": "Plane-wave PAW DFT in our DFT code. rev-vdW-DF2 made the structures and vibrations, from starts that learned potentials proposed, and r²SCAN+rVV10, optB88-vdW and RPBE are single points on those structures. optB88-vdW is close kin to rev-vdW-DF2, so their agreement shows little. RPBE has no dispersion, so it binds large fragments too weakly, to the slab and to each other. A star marks what is adsorbed. Energies are electronic, with no zero-point energy unless they say so. PET-MAD ran with D3 dispersion. The slab is Ru64, with its lowest 32 atoms held, in a cell of 1.02 nm² by 22.5 Å, with a dipole correction. Its k-mesh is 2×2 shifted for structures and 3×3 shifted for energies, which are extrapolated from a Gaussian smearing of 0.2 eV. Each energy had a search for lower electronic states. rev-vdW-DF2's also tested for a magnet, and the other methods have spin only where it found one. In a bond or a structure the slab's atoms are marked (s) and the layer's (l), and z is from the slab's highest atom under the layer alone. Atoms count as bonded within 1.22 times the sum of their covalent radii plus 0.1 Å, and hollows of different stacking aren't told apart. Wavenumbers are with the slab held still, so by the reduced mass the stretch of a bond to one of its atoms is too low, by up to about half where that atom is much the lighter. The layer is held still too, so the stretch of a heavy atom's bond to one of its light atoms can be several times too low. The layer's copies are spectators, and whatever the equation names is added to them. Every structure has that same count, which stay whole on the slab but are arranged anew, and its energy is taken against the layer alone, as its own search arranged it, which needn't be the lowest way. What is added can squeeze the spectators into the rest of a small cell, which can cost more than on a wide face at this coverage. Only a metal atom that is added, bare or in a complex, may bond to spectators, and not if one of its ligands is their like. Any other bond to one counts as another species, and so as another step. Whether such a layer would form, or last at a process's temperature, isn't tested here.", "the_layer_alone_in_rev-vdW-DF2": {"copies_by_their_bonds": {"N to 3 Ru": 4}}, "known_errors": ["Against 9 binding energies of H, O and small molecules on Ru, Rh and Ir, derived from measurements, the mean absolute error was 0.33 eV (29% of the mean size) in rev-vdW-DF2, 0.49 (43%) in r²SCAN+rVV10, 0.33 (29%) in optB88-vdW and 0.29 (25%) in RPBE. In rev-vdW-DF2, all of them were too strong. RPBE's error is mostly that of NH₃ and two alkanes, which it binds too weakly or not at all. In rev-vdW-DF2, 7 differences between them of over 0.2 eV (0.61 on average) were 25% off, and 100% had the right sign. So rev-vdW-DF2 missed our pass mark (0.2 eV and 25%, with differences under 50% off and 85% right in sign). Trends between faces are barely tested. No measured case had a halogen, a precursor or a large ligand, or was on Mo or a compound.", "That check is of clean faces. Among spectators only two values were checked, water's binding among O on Ru and CO's barrier to burning among O on Rh (with 0.44 of a layer, against the measured 0.5), and the mean absolute error was 0.18 eV (20% of the mean size) in rev-vdW-DF2, 0.33 (37%) in r²SCAN+rVV10, 0.18 (21%) in optB88-vdW and 0.27 (30%) in RPBE. These are too few for a pass.", "A lower arrangement may exist. A fragment that is no step's reactant has seldom had such a start.", "Of 161 random states and tops on covered faces, a search twice as long from another seed found one lower by over 0.1 eV for 29 (18%), by 1.12 eV at most, and only a higher one for 25. It found one for 1 of the 2 that had none.", "In 14 random cases with no spin in the narrower cells, VASP's r²SCAN+rVV10 gave the saddles' heights over their two ends within 0.008 eV of this program's on average (1.0% of their mean size), and 0.04 eV at worst."], "search": "The learned potential PET-MAD relaxed 56 starts, and then 32 changes to the lowest. Some were set aside, as it broke up (3 starts); it bonded to a spectator (1 start). Another learned potential relaxed the lowest again. DFT relaxed 5 of the proposed structures.", "reaction": "4 CH4(g) → CHCHCHC* + 6.5 H2(g)", "its_energy_eV": {"covered": {"rev-vdW-DF2": 3.89, "r²SCAN+rVV10": 4.33, "optB88-vdW": 4.1, "RPBE": 5.52, "range": "1.63 eV, 37% of their mean size (0.44 eV without RPBE)", "signs": "agree"}, "clean": {"rev-vdW-DF2": 3.01, "r²SCAN+rVV10": 3.36, "optB88-vdW": 3.21, "RPBE": 4.56}}, "rise_from_the_clean_face_eV": {"rev-vdW-DF2": 0.88, "r²SCAN+rVV10": 0.97, "optB88-vdW": 0.89, "RPBE": 0.95, "range": "0.09 eV, 10% of their mean size (0.09 eV without RPBE)", "signs": "agree"}, "in_rev-vdW-DF2": {"bonded": "C to 3 Ru (×2); C to 1 Ru (×2)", "bonded_on_the_clean_face": "C to 3 Ru (×2); C to 1 Ru (×2)", "bonds_to_the_slab_Å": {"C1–Ru(s)": [1.97, 2.02, 2.05], "C2–Ru(s)": [2.32], "C4–Ru(s)": [2.31], "C6–Ru(s)": [2.06, 2.15, 2.27]}, "own_bonds_Å": {"C1–C2": 1.41, "C2–H3": 1.09, "C2–C4": 1.46, "C4–H5": 1.09, "C4–C6": 1.44, "C6–H7": 1.14}, "bader_charge_e": -0.73, "bader_charges_e": {"C1": -0.42, "C2": -0.07, "H3": 0.08, "C4": -0.05, "H5": 0.07, "C6": -0.39, "H7": 0.04}, "work_function_eV": {"the_layer_alone": 5.59, "with_it": 5.06}, "wavenumbers_cm-1": "184 241 334 379 443 490 538 550 703 742 778 861 961 1063 1131 1185 1311 1359 2600 3052 3073", "to_the_nearest_spectators_Å": ["C4–N(l) 2.88", "C1–N(l) 2.93", "C1–N(l) 2.94"], "structure_Å": "C1 0.00 0.00 1.27; C2 0.46 1.01 2.14; H3 -0.16 1.56 2.85; C4 1.92 1.01 2.22; H5 2.44 1.60 2.99; C6 2.56 -0.06 1.51; H7 3.52 -0.45 1.97; Ru(s) -1.41 -0.79 0.13; Ru(s) -0.03 1.57 -0.05; Ru(s) 1.36 -0.82 0.02; Ru(s) 2.63 1.58 0.10; Ru(s) 4.02 -0.84 -0.05; N(l) 4.14 2.43 1.07; N(l) -1.41 -2.56 1.11; N(l) -2.93 0.10 1.11"}, "run_times": ["a search for a fragment's layers with the learned potential PET-MAD (84 atoms): 798 s on 16 vCPUs (AMD EPYC).", "anneals by molecular dynamics, and relaxations with a learned potential, and not DFT (68 atoms): 113 s on one shared H100.", "relaxations with a learned potential, and not DFT, 2 runs (68 to 75 atoms): 1 s each on one shared H100.", "rev-vdW-DF2 relaxation of a slab in our DFT code, 10 runs (68 to 75 atoms): 31 to 212 s each on 16 vCPUs (AMD EPYC, Intel Xeon).", "rev-vdW-DF2 single point on a slab in our DFT code, with a search for lower electronic states, 3 runs (68 to 75 atoms): 22 to 262 s each on 16 vCPUs (AMD EPYC).", "a search for a fragment's poses with the learned potential PET-MAD (71 atoms): 184 s on 16 vCPUs (AMD EPYC).", "a search for a fragment's poses among spectators with the learned potential PET-MAD (75 atoms): 175 s on 16 vCPUs (AMD EPYC).", "r²SCAN+rVV10 single point on a slab in our DFT code, with a search for lower electronic states, 2 runs (68 to 75 atoms): 116 to 467 s each on 16 vCPUs (AMD EPYC, Intel Xeon).", "optB88-vdW single point on a slab in our DFT code, with a search for lower electronic states, 2 runs (68 to 75 atoms): 35 to 195 s each on 16 vCPUs (AMD EPYC, Intel Xeon).", "RPBE single point on a slab in our DFT code, with a search for lower electronic states, 2 runs (68 to 75 atoms): 26 to 59 s each on 16 vCPUs (AMD EPYC).", "rev-vdW-DF2 force constants of an adsorbate by finite differences in our DFT code, 2 runs (75 atoms): 228 to 444 s each on 16 vCPUs (AMD EPYC, Intel Xeon)."]}